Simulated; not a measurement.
{"formula": "FeAl2O4", "space_group": "P1", "property": "magnetic ground state among collinear orders", "method": {"name": "r²SCAN+U (U = 2.5 eV on Fe)", "program": "dft", "known_error": "On oxides and halides with a U in our tests, it told rightly whether a magnet has a net moment or is an antiferromagnet in 158 of 184, missed measured ordered moments by 0.3 μB on average, and gave an order to 10 of 11 that really have none. Its competing phases and elements may have used any of our builds. Put on one zero, their energies agreed within 0.13 meV per atom in nine of ten, but about one magnetic run in fifty ended in another state."}, "notes": ["The moments are spins alone, and a site's is that within a sphere whose radius is about 0.4 of its atom's shortest bond.", "A label such as Fe1 counts that element's sites, in the structure's order.", "In our tests on oxides, the gap in r²SCAN with a U missed measured ones by 0.5 eV on average, and was about as often too wide as too narrow.", "With a U, an order of the d orbitals can distort a crystal far more than it really does."], "caution": "Some of these results are doubtful; see the notes after them.", "values": {"magnetic_order": "ferrimagnetic", "kind_of_order_is_decided_in_this_method": true, "net_moment_μB_per_formula_unit": 0.0, "site_moments_μB": {"Fe1": 3.31, "Fe2": -3.29, "Fe6": -3.37, "Fe5": 3.32, "Fe4": 3.27, "Fe3": -3.3, "O24": -0.04, "O17": 0.04, "O8": -0.04, "O19": 0.04, "O18": 0.04, "O9": 0.04, "O12": -0.04, "O13": -0.04, "O22": -0.04, "O11": 0.03, "O10": 0.03, "O1": 0.04, "O4": -0.04, "O5": -0.04, "O14": -0.04, "O2": -0.04}, "list_of_orders": [{"order": "spins opposed in all of the Fe4–Fe6 pairs at 3.36 Å, none of the Fe4–Fe5 pairs at 3.48 Å, all of the Fe1–Fe2 pairs at 3.52 Å and all of the Fe3–Fe6 pairs at 5.33 Å", "energy_meV_per_magnetic_atom": -16.4}, {"order": "the ground state's order (spins opposed in all of the Fe4–Fe6 pairs at 3.36 Å, none of the Fe4–Fe5 pairs at 3.48 Å, all of the Fe1–Fe2 pairs at 3.52 Å and none of the Fe3–Fe6 pairs at 5.33 Å)", "energy_meV_per_magnetic_atom": -16.2}, {"order": "spins opposed in all of the Fe4–Fe6 pairs at 3.36 Å, all of the Fe4–Fe5 pairs at 3.48 Å, all of the Fe1–Fe2 pairs at 3.52 Å and all of the Fe3–Fe6 pairs at 5.33 Å", "energy_meV_per_magnetic_atom": -16.1}, {"order": "parallel spins", "energy_meV_per_magnetic_atom": 0}]}, "structure": {"cell": {"a": 5.738, "b": 5.761, "c": 14.173, "alpha": 89.38, "beta": 89.8, "gamma": 60.26}, "sites": [["Fe", "1a", 0, 0, 0], ["Fe", "1a", 0.001, 0.9976, 0.7512], ["Fe", "1a", 0.3277, 0.339, 0.0809], ["Fe", "1a", 0.6615, 0.6647, 0.4165], ["Fe", "1a", 0.6655, 0.6631, 0.6617], ["Fe", "1a", 0.9966, 0.0022, 0.3777], ["Al", "1a", 0.0015, 0.4973, 0.8738], ["Al", "1a", 0.1607, 0.1625, 0.5442], ["Al", "1a", 0.1613, 0.6684, 0.5428], ["Al", "1a", 0.3279, 0.3374, 0.3297], ["Al", "1a", 0.332, 0.8359, 0.2053], ["Al", "1a", 0.3328, 0.331, 0.7081], ["Al", "1a", 0.5014, 0.497, 0.8732], ["Al", "1a", 0.5019, 0.9967, 0.8728], ["Al", "1a", 0.6643, 0.6685, 0.0388], ["Al", "1a", 0.6662, 0.1633, 0.5433], ["Al", "1a", 0.824, 0.3433, 0.2064], ["Al", "1a", 0.8253, 0.8378, 0.2057], ["O", "1a", 0.0441, 0.4732, 0.6199], ["O", "1a", 0.1585, 0.1678, 0.2818], ["O", "1a", 0.1603, 0.6715, 0.2791], ["O", "1a", 0.1863, 0.1861, 0.7975], ["O", "1a", 0.1896, 0.6209, 0.7959], ["O", "1a", 0.3075, 0.8459, 0.4761], ["O", "1a", 0.3288, 0.3356, 0.459], ["O", "1a", 0.3357, 0.3273, 0.9419], ["O", "1a", 0.3736, 0.8088, 0.9509], ["O", "1a", 0.472, 0.0455, 0.6199], ["O", "1a", 0.4734, 0.4744, 0.619], ["O", "1a", 0.5148, 0.5281, 0.1276], ["O", "1a", 0.5172, 0.9604, 0.1256], ["O", "1a", 0.6256, 0.1872, 0.7968], ["O", "1a", 0.6608, 0.17, 0.2791], ["O", "1a", 0.661, 0.6721, 0.275], ["O", "1a", 0.6695, 0.6641, 0.8053], ["O", "1a", 0.8123, 0.3735, 0.9535], ["O", "1a", 0.8163, 0.8095, 0.9513], ["O", "1a", 0.8419, 0.31, 0.476], ["O", "1a", 0.843, 0.8488, 0.4715], ["O", "1a", 0.952, 0.5278, 0.1279], ["O", "1a", 0.9939, 0.0089, 0.1439], ["O", "1a", 0.9957, 0.9927, 0.6133]], "relaxed_in": "r²SCAN+U (U = 2.5 eV on Fe)", "starting_structure": "a calculated one from the Materials Project"}, "ground_state": {"method": "r²SCAN+U", "program": "dft", "energy_above_hull_meV_per_atom": 14}, "notes_on_the_results": {"notes": ["By their coarse meshes of k-points, the list's energies can be several meV off.", "The crystal's structure is within 0.1 Å of space group Cm.", "The crystal's relaxation began in space group P3m1 with 42 atoms in the primitive cell, and didn't keep that symmetry.", "The crystal lies 14 meV per atom above another structure of this formula, one from the Materials Project in space group I4_1/amd.", "The lowest calculated mixture of competing phases rests on the fitted energy of Fe, with which that metal's compounds are usually off by 0.1 eV for each of its atoms, and seldom by over 0.3. Alloys and other metal-rich compounds of Fe are left out in r²SCAN+U, and one of them might lower the mixture.", "Its opposed Fe moments are equal, as in an antiferromagnet, and it counts as ferrimagnetic only because no symmetry relates their sites. Spins are opposed in all of the Fe4–Fe6 pairs at 3.36 Å and in all at 3.38 Å.", "No state is clearly lower than this one, of those found from 50 collinear starts. The list's distances and energies, per Fe, are from rougher runs with fewer k-points, on the structure relaxed from parallel spins. With the two compared states relaxed and with the full k-points, this state lies 16.6 meV per Fe below parallel spins. The list leaves out further states, from −15.8 up.", "The electrons with a U may settle in several states, and this is the lowest that a search found in this cell. The orbitals with a U have less symmetry than the starting structure, and the atoms were free to follow. A run that starts from free atoms' orbitals, with high parallel spins, ends instead in a metal. That lies 101 meV per atom above the lowest state that a search of the orbitals finds, with both on a starting guess that a learned potential had relaxed and DFT hadn't."]}}